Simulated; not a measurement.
{"formula": "Nb6MoPt", "space_group": "I4/mmm", "property": "orbital make-up of the electronic states", "method": {"name": "r²SCAN, with Löwdin's projections of the states", "program": "our DFT code", "known_error": "In our tests on 61 crystals, our DFT code and VASP agreed within 0.05 eV on a centre and 1 point on a share nine times in ten, but another choice of orbitals often changes a share by 10 to 60% of itself, and typically moves a centre by 0.1 eV, or by 0.3 for an early metal's d and 0.7 for a metal's p."}, "notes": ["Our DFT code projects the states on free atoms' orbitals, made orthogonal by Löwdin's method, and our own script averages over energy, so counts and shares are approximate.", "A shell's centre is the mean energy of the middle 80% of its filled states, over all its element's atoms, and its marks are the means around their 10% and 90% points. Its count includes its share of the bonds, so a formally empty shell has one too.", "Energies are from the Fermi level, and states are counted down to −12 eV, or −17 for Nb 4d and Mo 4d. A shell may have gaps between its marks, so its centre is a mean and needn't be a level. Weight in a distant band can pull a mark far out, and the centre too.", "Densities of states are of both spins, and are converged to about 5%, except beside narrow peaks and in dips. Those at the Fermi level are averaged over about 0.1 eV, so beside a steep edge they take in its tail.", "The rest of the states lies in shells that aren't named, such as most elements' outer s, or in no orbital, as between the atoms. Most metals' empty p shells aren't projected on, so their neighbours' counts and shares take in part of that weight.", "These states are calculated without spin–orbit coupling, which would split Pt 5d."], "values": {"filled_shells": {"Nb 4d": {"electrons_per_atom": 4.2, "centre_eV": -2.1, "lower_mark_eV": -4.3, "upper_mark_eV": -0.6}, "Mo 4d": {"electrons_per_atom": 5.3, "centre_eV": -2.1, "lower_mark_eV": -4.2, "upper_mark_eV": -0.7}, "Pt 5d": {"electrons_per_atom": 8.7, "centre_eV": -4.5, "lower_mark_eV": -5.1, "upper_mark_eV": -2.2}}, "states_at_the_fermi_level_per_eV_per_atom": 0.79, "mean_states_per_eV_per_atom_in_ranges_from_the_fermi_level": {"−1.5 to 0 eV": 1.08, "−0.3 to 0 eV": 0.71, "0 to 0.3 eV": 0.75, "0 to 1.5 eV": 0.77}, "shares_at_the_fermi_level_percent": {"Nb 4d": 66, "Pt 5d": 11, "Mo 4d": 11, "the rest": 13}, "states_at_the_fermi_level_per_eV_per_atom_of_its_element": {"Nb 4d": 0.69, "Mo 4d": 0.67, "Pt 5d": 0.68}}, "structure": {"cell": {"a": 4.6, "c": 13.084}, "sites": [["Nb", "4e", 0, 0, 0.2477], ["Nb", "8g", 0, 0.5, 0.1241], ["Mo", "2a", 0, 0, 0], ["Pt", "2b", 0, 0, 0.5]], "relaxed_in": "r²SCAN", "starting_structure": "a calculated one from the Alexandria database"}, "ground_state": {"method": "r²SCAN", "program": "our DFT code", "energy_above_hull_meV_per_atom": 75, "magnetic_order": "none"}, "notes_on_the_results": {"notes": ["Within 1.5 eV of the Fermi level the density of states, per eV and atom and averaged over about 0.1 eV, is highest (1.48) at −1.25 eV. It stays above half of that from −2.43 to −0.38 eV, which reaches beyond those 1.5 eV. Within 1.5 eV of the Fermi level it is lowest (0.57) at +1.00 eV."]}, "run_times": {"this_property": ["Our DFT code, r²SCAN single point with density of states (8 atoms, 8×8×8 k-mesh, 15×15×15 k-mesh for the density of states): 10 s on 16 vCPUs (AMD EPYC)."]}}